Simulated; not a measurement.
{"formula": "Ca4PrO(BO3)3", "space_group": "Cm", "property": "relaxed structure and ground state", "method": {"name": "revPBE", "program": "our DFT code", "in_general": "The crystal is relaxed with density functional theory in our DFT code, a plane-wave PAW code, using revPBE, a GGA functional, with spin. DFT starts from a learned potential's guess (PET-MAD or PET-OMat) where that lies near the starting structure, and from the starting structure too where the guess goes far. A few collinear magnetic orders are tried wherever a moment survives, and the relaxation keeps the starting symmetry unless such an order lowers it. All this is at 0 K, for perfectly ordered crystals, without zero-point energy, spin–orbit coupling, a Hubbard U or long-range dispersion forces.", "caveats": ["Holding 4f in the core can leave false steps in formation energy against La and Lu, which keep it in the valence. We haven't measured them in revPBE. A frozen 4f shell overstates the lanthanides' contraction. In our r²SCAN tests against measured cells, insulators' volumes were typically 2% too large with Pr or Nd and 1 to 2% too small with Dy to Tm, against 0.5% too large with Y, La or Lu.", "Pr's filled 4f level can really lie above the anions' bands, and narrow the gap greatly. Pr₂O₃'s measured optical gap is 3.9 eV (quoted by Boust et al., arXiv:2110.00400), while in our test HSE06 gave 5.3 with that shell frozen.", "Our PAW files hold the 4f electrons of Pr in the core, as those of a trivalent ion, so its 4f moments and levels are left out unless a method treats that shell by name."]}, "notes": ["Pr is calculated as trivalent, with its 4f electrons held in the core, so their moment and levels are left out. Its PAW file is pslibrary's, regenerated by Quantum ESPRESSO 7.5's atomic code with an added f projector that was set by agreement with VASP."], "structure": {"cell": {"a": 8.276, "b": 16.316, "c": 3.678, "beta": 101.51}, "sites": [["Ca", "4b", 0, 0.1139, 0], ["Ca", "4b", 0.126, 0.3199, 0.3382], ["Pr", "2a", 0.3548, 0, 0.6708], ["B", "2a", 0.7385, 0, 0.3763], ["B", "4b", 0.3087, 0.1961, 0.7535], ["O", "2a", 0.1771, 0, 0.0889], ["O", "2a", 0.5663, 0, 0.2856], ["O", "4b", 0.1557, 0.8298, 0.5569], ["O", "4b", 0.3231, 0.4257, 0.4214], ["O", "4b", 0.3203, 0.2714, 0.9336], ["O", "4b", 0.4487, 0.147, 0.7642]], "relaxed_in": "revPBE", "starting_structure": "a measured one from the Crystallography Open Database", "before_relaxation": {"space_group": "Cm", "cell": {"a": 8.177, "b": 16.157, "c": 3.629, "beta": 101.4}, "sites": [["Ca", "4b", 0, 0.1137, 0], ["Ca", "4b", 0.1243, 0.3187, 0.3302], ["Pr", "2a", 0.3552, 0, 0.6677], ["B", "2a", 0.7386, 0, 0.3763], ["B", "4b", 0.3105, 0.1943, 0.755], ["O", "2a", 0.1802, 0, 0.0821], ["O", "2a", 0.5646, 0, 0.2779], ["O", "4b", 0.1572, 0.8301, 0.5591], ["O", "4b", 0.3236, 0.4261, 0.4243], ["O", "4b", 0.3249, 0.2696, 0.948], ["O", "4b", 0.4513, 0.1459, 0.7547]]}}, "values": {"volume_Å3_per_atom": 13.52, "density_g_per_cm3": 3.37, "formation_energy_eV_per_atom": -2.821, "band_gap_eV": 4.39, "least_direct_gap_eV": 4.39, "magnetic_order_without_4f_moments": "none"}, "measured": ["Measured at an unlisted temperature: a = 8.177 Å, b = 16.157 Å, c = 3.629 Å and β = 101.40° (Yu et al., CrystEngComm, 2013; COD 7209847). The relaxed volume is 3.5% larger. In the measured cell, the relaxed fractional coordinates put every atom within 0.07 Å of its measured place."], "notes_on_the_results": {"notes": ["Relaxed Ca₄PrO(BO₃)₃: space group Cm, 18 atoms in the primitive cell, 13.52 Å³ per atom, 3.37 g/cm³", "Neighbours: Ca1 has 6 O at 2.35 to 2.45 Å [CaO₆ octahedron, angles 80 to 99°]. Ca2 has 8 O (6 at 2.35 to 2.57 and 2 at 2.98 to 3.05 Å). Pr has 6 O at 2.33 to 2.57 Å [PrO₆ octahedron, uneven bonds, angles 75 to 104°; 2 more O at 3.21 Å]. B1 and B2 have 3 O at 1.39 to 1.40 Å. O1 has 2 Pr at 2.33 and 2.34 Å and 2 Ca at 2.35 Å. O2 has 1 B at 1.40 Å, 2 Pr at 2.46 and 2.57 Å and 2 Ca at 2.98 Å. O3 and O4 have 1 B at 1.39 Å and 3 Ca at 2.35 to 2.57 Å. O5 has 1 B at 1.39 Å and 4 Ca (3 at 2.37 to 2.57 and 1 at 3.05 Å). O6 has 1 B at 1.40 Å, 2 Ca at 2.38 and 2.41 Å and 1 Pr at 2.52 Å. The shortest Ca–B distance is 2.79 Å, Ca–Ca 3.66 Å, Pr–Pr 3.68 Å and Ca–Pr 3.87 Å.", "Formation energy: −2.821 eV per atom, from fcc Ca (space group Fm-3m), double hcp Pr (space group P6_3/mmc), α-rhombohedral B (space group R-3m) and O₂ molecules.", "Holding 4f in the core can leave false steps in formation energy against La and Lu, which keep it in the valence. We haven't measured them in revPBE. A frozen 4f shell overstates the lanthanides' contraction. In our r²SCAN tests against measured cells, insulators' volumes were typically 2% too large with Pr or Nd and 1 to 2% too small with Dy to Tm, against 0.5% too large with Y, La or Lu. Pr's filled 4f level can really lie above the anions' bands, and narrow the gap greatly. Pr₂O₃'s measured optical gap is 3.9 eV (quoted by Boust et al., arXiv:2110.00400), while in our test HSE06 gave 5.3 with that shell frozen.", "Magnetism: no moments survive from a start with parallel spins. Pr's 4f moment is left out, since its 4f electrons are held in the core.", "Band gap (revPBE): 4.39 eV, direct, at Γ."]}, "run_times": {"this_calculation": ["The learned potential PET-OMat, first guess at the structure, which DFT may not use (18 atoms): 13 s on 4 vCPUs (AMD EPYC).", "Our DFT code, revPBE single point, 2 runs (18 atoms): 23 s (48 k-points, spin-polarised) and 23 s (180 k-points) on 4 vCPUs (AMD EPYC).", "Our DFT code, revPBE relaxation (18 atoms, 48 k-points, 9 steps): 65 s on 4 vCPUs (AMD EPYC).", "Our DFT code, revPBE single point with band energies (18 atoms, 40 k-points, bands at 94 k-points): 10 s on 16 vCPUs (AMD EPYC).", "Our DFT code, revPBE single point with band energies (18 atoms, 40 k-points, bands at 5 k-points): 9 s on 4 vCPUs (AMD EPYC).", "Together these used 12 vCPU-minutes."]}}